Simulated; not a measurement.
{"formula": "SrY2Si3O10", "space_group": "P-1", "property": "infrared spectrum", "method": {"name": "r²SCAN, from the harmonic vibrations at Γ and the Born charges", "program": "dft", "known_error": "In our tests of r²SCAN on 200 measured infrared and Raman lines of 41 crystals, half of the frequencies were within 1.6% and nine in ten within 7%, soft ones worst, but no intensity was compared with a measurement."}, "notes": ["By symmetry, the optical modes are 48Ag, seen in Raman spectra alone; and 45Au, seen in infrared spectra alone.", "Only a few kinds of bond are examined in naming a mode's motion, so it may also stretch others.", "The lines are at their harmonic, transverse frequencies. Stability away from Γ wasn't calculated. Intensities are areas, averaged over directions and for a mole of the formula as it's written. A relative one has the largest as 100, and is null where symmetry forbids the line. Only the main shares of the kinetic energy are given.", "The remaining notes are on the crystal's structure and ground state.", "The gap in r²SCAN is typically 20 to 30% too narrow, by our tests."], "caution": "Some of these results are doubtful; see the notes after them.", "values": {"infrared_active_lines": 45, "strongest_line_cm-1": 869, "its_intensity_km_per_mol": 1040, "total_intensity_km_per_mol": 12256, "highest_polar_longitudinal_frequency_cm-1": 1094, "lines": [{"frequency_cm-1": 59, "symmetry": "Ag", "relative_intensity": null, "raman_active": true, "kinetic_energy": "Y 51%, O 26%, Sr 17%"}, {"frequency_cm-1": 76, "symmetry": "Ag", "relative_intensity": null, "raman_active": true, "kinetic_energy": "Sr 45%, O 26%, Y 21%"}, {"frequency_cm-1": 77, "symmetry": "Au", "relative_intensity": 2, "raman_active": false, "kinetic_energy": "Y 37%, Sr 28%, O 26%"}, {"frequency_cm-1": 94, "symmetry": "Ag", "relative_intensity": null, "raman_active": true, "kinetic_energy": "Sr 55%, O 21%, Y 20%"}, {"frequency_cm-1": 102, "symmetry": "Au", "relative_intensity": 4, "raman_active": false, "kinetic_energy": "Y 38%, Sr 28%, O 24%"}, {"frequency_cm-1": 103, "symmetry": "Ag", "relative_intensity": null, "raman_active": true, "kinetic_energy": "O 33%, Y 28%, Sr 24%"}, {"frequency_cm-1": 114, "symmetry": "Au", "relative_intensity": 3, "raman_active": false, "kinetic_energy": "Y 55%, O 23%, Sr 15%"}, {"frequency_cm-1": 123, "symmetry": "Au", "relative_intensity": 12, "raman_active": false, "kinetic_energy": "Sr 46%, O 26%, Y 21%"}, {"frequency_cm-1": 124, "symmetry": "Ag", "relative_intensity": null, "raman_active": true, "kinetic_energy": "Y 46%, O 30%"}, {"frequency_cm-1": 131, "symmetry": "Ag", "relative_intensity": null, "raman_active": true, "kinetic_energy": "Y 42%, O 31%, Sr 16%"}, {"frequency_cm-1": 140, "symmetry": "Ag", "relative_intensity": null, "raman_active": true, "kinetic_energy": "Sr 37%, Y 28%, O 21%"}, {"frequency_cm-1": 142, "symmetry": "Au", "relative_intensity": 0, "raman_active": false, "kinetic_energy": "Sr 52%, Y 23%, O 22%"}, {"frequency_cm-1": 148, "symmetry": "Ag", "relative_intensity": null, "raman_active": true, "kinetic_energy": "Y 67%"}, {"frequency_cm-1": 150, "symmetry": "Au", "relative_intensity": 3, "raman_active": false, "kinetic_energy": "O 52%, Y 30%"}, {"frequency_cm-1": 164, "symmetry": "Ag", "relative_intensity": null, "raman_active": true, "kinetic_energy": "O 62%, Si 15%"}, {"frequency_cm-1": 180, "symmetry": "Au", "relative_intensity": 9, "raman_active": false, "kinetic_energy": "O 61%, Sr 19%"}, {"frequency_cm-1": 181, "symmetry": "Ag", "relative_intensity": null, "raman_active": true, "kinetic_energy": "O 60%, Y 22%, Si 16%"}, {"frequency_cm-1": 186, "symmetry": "Ag", "relative_intensity": null, "raman_active": true, "kinetic_energy": "O 53%, Y 39%"}, {"frequency_cm-1": 189, "symmetry": "Au", "relative_intensity": 7, "raman_active": false, "kinetic_energy": "O 43%, Y 34%, Si 18%"}, {"frequency_cm-1": 193, "symmetry": "Ag", "relative_intensity": null, "raman_active": true, "kinetic_energy": "O 60%, Y 18%"}, {"frequency_cm-1": 194, "symmetry": "Au", "relative_intensity": 15, "raman_active": false, "kinetic_energy": "O 73%", "motion": "bends Si₃O₁₀ groups"}, {"frequency_cm-1": 202, "symmetry": "Ag", "relative_intensity": null, "raman_active": true, "kinetic_energy": "Y 41%, O 36%"}, {"frequency_cm-1": 208, "symmetry": "Au", "relative_intensity": 34, "raman_active": false, "kinetic_energy": "O 71%, Y 20%"}, {"frequency_cm-1": 212, "symmetry": "Au", "relative_intensity": 21, "raman_active": false, "kinetic_energy": "O 68%, Y 18%", "motion": "bends Si₃O₁₀ groups"}, {"frequency_cm-1": 213, "symmetry": "Ag", "relative_intensity": null, "raman_active": true, "kinetic_energy": "O 71%", "motion": "bends Si₃O₁₀ groups"}, {"frequency_cm-1": 217, "symmetry": "Ag", "relative_intensity": null, "raman_active": true, "kinetic_energy": "O 56%, Y 22%, Si 19%"}, {"frequency_cm-1": 218, "symmetry": "Au", "relative_intensity": 18, "raman_active": false, "kinetic_energy": "O 56%, Sr 16%"}, {"frequency_cm-1": 221, "symmetry": "Au", "relative_intensity": 11, "raman_active": false, "kinetic_energy": "Y 60%, O 29%"}, {"frequency_cm-1": 225, "symmetry": "Ag", "relative_intensity": null, "raman_active": true, "kinetic_energy": "O 67%"}, {"frequency_cm-1": 240, "symmetry": "Ag", "relative_intensity": null, "raman_active": true, "kinetic_energy": "O 57%, Y 21%"}, {"frequency_cm-1": 242, "symmetry": "Au", "relative_intensity": 19, "raman_active": false, "kinetic_energy": "O 71%", "motion": "stretches Y–O"}, {"frequency_cm-1": 253, "symmetry": "Ag", "relative_intensity": null, "raman_active": true, "kinetic_energy": "O 80%", "motion": "bends Si₃O₁₀ groups"}, {"frequency_cm-1": 258, "symmetry": "Au", "relative_intensity": 9, "raman_active": false, "kinetic_energy": "O 77%", "motion": "bends Si₃O₁₀ groups"}, {"frequency_cm-1": 273, "symmetry": "Ag", "relative_intensity": null, "raman_active": true, "kinetic_energy": "O 72%, Y 17%", "motion": "bends Si₃O₁₀ groups"}, {"frequency_cm-1": 276, "symmetry": "Au", "relative_intensity": 39, "raman_active": false, "kinetic_energy": "O 73%, Y 16%", "motion": "bends Si₃O₁₀ groups"}, {"frequency_cm-1": 286, "symmetry": "Au", "relative_intensity": 10, "raman_active": false, "kinetic_energy": "O 78%", "motion": "bends Si₃O₁₀ groups"}, {"frequency_cm-1": 296, "symmetry": "Au", "relative_intensity": 6, "raman_active": false, "kinetic_energy": "O 71%, Y 16%", "motion": "bends Si₃O₁₀ groups"}, {"frequency_cm-1": 297, "symmetry": "Ag", "relative_intensity": null, "raman_active": true, "kinetic_energy": "O 59%, Y 26%", "motion": "stretches Y–O"}, {"frequency_cm-1": 299, "symmetry": "Au", "relative_intensity": 12, "raman_active": false, "kinetic_energy": "O 65%, Si 18%, Y 17%", "motion": "bends Si₃O₁₀ groups"}, {"frequency_cm-1": 303, "symmetry": "Ag", "relative_intensity": null, "raman_active": true, "kinetic_energy": "O 71%, Y 16%", "motion": "stretches Y–O"}, {"frequency_cm-1": 306, "symmetry": "Ag", "relative_intensity": null, "raman_active": true, "kinetic_energy": "O 73%, Si 20%", "motion": "stretches Y–O"}, {"frequency_cm-1": 339, "symmetry": "Au", "relative_intensity": 9, "raman_active": false, "kinetic_energy": "O 86%", "motion": "bends Si₃O₁₀ groups"}, {"frequency_cm-1": 346, "symmetry": "Au", "relative_intensity": 6, "raman_active": false, "kinetic_energy": "O 94%", "motion": "bends Si₃O₁₀ groups"}, {"frequency_cm-1": 349, "symmetry": "Ag", "relative_intensity": null, "raman_active": true, "kinetic_energy": "O 91%", "motion": "bends Si₃O₁₀ groups"}, {"frequency_cm-1": 363, "symmetry": "Ag", "relative_intensity": null, "raman_active": true, "kinetic_energy": "O 88%", "motion": "bends Si₃O₁₀ groups"}, {"frequency_cm-1": 368, "symmetry": "Au", "relative_intensity": 8, "raman_active": false, "kinetic_energy": "O 80%", "motion": "bends Si₃O₁₀ groups"}, {"frequency_cm-1": 378, "symmetry": "Ag", "relative_intensity": null, "raman_active": true, "kinetic_energy": "O 86%", "motion": "bends Si₃O₁₀ groups"}, {"frequency_cm-1": 392, "symmetry": "Ag", "relative_intensity": null, "raman_active": true, "kinetic_energy": "O 92%", "motion": "bends Si₃O₁₀ groups"}, {"frequency_cm-1": 396, "symmetry": "Au", "relative_intensity": 8, "raman_active": false, "kinetic_energy": "O 87%", "motion": "bends Si₃O₁₀ groups"}, {"frequency_cm-1": 404, "symmetry": "Au", "relative_intensity": 12, "raman_active": false, "kinetic_energy": "O 77%, Si 21%", "motion": "bends Si₃O₁₀ groups"}, {"frequency_cm-1": 412, "symmetry": "Ag", "relative_intensity": null, "raman_active": true, "kinetic_energy": "O 81%, Si 16%", "motion": "bends Si₃O₁₀ groups"}, {"frequency_cm-1": 427, "symmetry": "Au", "relative_intensity": 10, "raman_active": false, "kinetic_energy": "O 81%, Si 15%", "motion": "bends Si₃O₁₀ groups"}, {"frequency_cm-1": 432, "symmetry": "Ag", "relative_intensity": null, "raman_active": true, "kinetic_energy": "O 92%", "motion": "bends Si₃O₁₀ groups"}, {"frequency_cm-1": 445, "symmetry": "Au", "relative_intensity": 33, "raman_active": false, "kinetic_energy": "O 73%, Si 25%", "motion": "bends Si₃O₁₀ groups"}, {"frequency_cm-1": 447, "symmetry": "Ag", "relative_intensity": null, "raman_active": true, "kinetic_energy": "O 78%, Si 19%", "motion": "bends Si₃O₁₀ groups"}, {"frequency_cm-1": 469, "symmetry": "Au", "relative_intensity": 46, "raman_active": false, "kinetic_energy": "O 82%, Si 17%", "motion": "bends Si₃O₁₀ groups"}, {"frequency_cm-1": 470, "symmetry": "Au", "relative_intensity": 40, "raman_active": false, "kinetic_energy": "O 80%, Si 19%", "motion": "bends Si₃O₁₀ groups"}, {"frequency_cm-1": 481, "symmetry": "Ag", "relative_intensity": null, "raman_active": true, "kinetic_energy": "O 77%, Si 20%", "motion": "bends Si₃O₁₀ groups"}, {"frequency_cm-1": 486, "symmetry": "Ag", "relative_intensity": null, "raman_active": true, "kinetic_energy": "O 77%, Si 21%", "motion": "bends Si₃O₁₀ groups"}, {"frequency_cm-1": 501, "symmetry": "Ag", "relative_intensity": null, "raman_active": true, "kinetic_energy": "O 76%, Si 22%", "motion": "bends Si₃O₁₀ groups"}, {"frequency_cm-1": 511, "symmetry": "Au", "relative_intensity": 11, "raman_active": false, "kinetic_energy": "O 72%, Si 26%", "motion": "bends Si₃O₁₀ groups"}, {"frequency_cm-1": 513, "symmetry": "Au", "relative_intensity": 28, "raman_active": false, "kinetic_energy": "O 78%, Si 20%", "motion": "bends Si₃O₁₀ groups"}, {"frequency_cm-1": 514, "symmetry": "Ag", "relative_intensity": null, "raman_active": true, "kinetic_energy": "O 68%, Si 31%", "motion": "bends Si₃O₁₀ groups"}, {"frequency_cm-1": 533, "symmetry": "Au", "relative_intensity": 7, "raman_active": false, "kinetic_energy": "O 72%, Si 28%", "motion": "bends Si₃O₁₀ groups"}, {"frequency_cm-1": 538, "symmetry": "Ag", "relative_intensity": null, "raman_active": true, "kinetic_energy": "O 74%, Si 22%", "motion": "bends Si₃O₁₀ groups"}, {"frequency_cm-1": 539, "symmetry": "Au", "relative_intensity": 23, "raman_active": false, "kinetic_energy": "O 79%, Si 19%", "motion": "bends Si₃O₁₀ groups"}, {"frequency_cm-1": 554, "symmetry": "Ag", "relative_intensity": null, "raman_active": true, "kinetic_energy": "O 81%, Si 16%", "motion": "bends Si₃O₁₀ groups"}, {"frequency_cm-1": 558, "symmetry": "Au", "relative_intensity": 7, "raman_active": false, "kinetic_energy": "O 79%, Si 18%", "motion": "bends Si₃O₁₀ groups"}, {"frequency_cm-1": 563, "symmetry": "Ag", "relative_intensity": null, "raman_active": true, "kinetic_energy": "O 81%, Si 17%", "motion": "bends Si₃O₁₀ groups"}, {"frequency_cm-1": 671, "symmetry": "Au", "relative_intensity": 11, "raman_active": false, "kinetic_energy": "O 58%, Si 42%", "motion": "stretches Si–O symmetrically"}, {"frequency_cm-1": 672, "symmetry": "Ag", "relative_intensity": null, "raman_active": true, "kinetic_energy": "O 58%, Si 41%", "motion": "stretches Si–O symmetrically"}, {"frequency_cm-1": 700, "symmetry": "Ag", "relative_intensity": null, "raman_active": true, "kinetic_energy": "Si 61%, O 39%", "motion": "stretches Si–O"}, {"frequency_cm-1": 705, "symmetry": "Au", "relative_intensity": 8, "raman_active": false, "kinetic_energy": "Si 63%, O 37%", "motion": "stretches Si–O"}, {"frequency_cm-1": 826, "symmetry": "Au", "relative_intensity": 78, "raman_active": false, "kinetic_energy": "O 72%, Si 28%", "motion": "stretches Si–O"}, {"frequency_cm-1": 853, "symmetry": "Ag", "relative_intensity": null, "raman_active": true, "kinetic_energy": "O 80%, Si 20%", "motion": "stretches Si–O"}, {"frequency_cm-1": 869, "symmetry": "Au", "relative_intensity": 100, "raman_active": false, "kinetic_energy": "O 74%, Si 26%", "motion": "stretches Si–O"}, {"frequency_cm-1": 871, "symmetry": "Ag", "relative_intensity": null, "raman_active": true, "kinetic_energy": "O 79%, Si 20%", "motion": "stretches Si–O"}, {"frequency_cm-1": 886, "symmetry": "Au", "relative_intensity": 19, "raman_active": false, "kinetic_energy": "O 71%, Si 29%", "motion": "stretches Si–O"}, {"frequency_cm-1": 888, "symmetry": "Ag", "relative_intensity": null, "raman_active": true, "kinetic_energy": "O 60%, Si 40%", "motion": "stretches Si–O antisymmetrically"}, {"frequency_cm-1": 913, "symmetry": "Au", "relative_intensity": 87, "raman_active": false, "kinetic_energy": "O 65%, Si 34%", "motion": "stretches Si–O"}, {"frequency_cm-1": 930, "symmetry": "Ag", "relative_intensity": null, "raman_active": true, "kinetic_energy": "O 58%, Si 41%", "motion": "stretches Si–O antisymmetrically"}, {"frequency_cm-1": 934, "symmetry": "Au", "relative_intensity": 97, "raman_active": false, "kinetic_energy": "O 61%, Si 39%", "motion": "stretches Si–O antisymmetrically"}, {"frequency_cm-1": 941, "symmetry": "Ag", "relative_intensity": null, "raman_active": true, "kinetic_energy": "O 65%, Si 35%", "motion": "stretches Si–O"}, {"frequency_cm-1": 956, "symmetry": "Au", "relative_intensity": 64, "raman_active": false, "kinetic_energy": "O 63%, Si 37%", "motion": "stretches Si–O"}, {"frequency_cm-1": 968, "symmetry": "Ag", "relative_intensity": null, "raman_active": true, "kinetic_energy": "O 58%, Si 42%", "motion": "stretches Si–O antisymmetrically"}, {"frequency_cm-1": 985, "symmetry": "Ag", "relative_intensity": null, "raman_active": true, "kinetic_energy": "O 67%, Si 33%", "motion": "stretches Si–O"}, {"frequency_cm-1": 995, "symmetry": "Au", "relative_intensity": 59, "raman_active": false, "kinetic_energy": "O 65%, Si 35%", "motion": "stretches Si–O antisymmetrically"}, {"frequency_cm-1": 1001, "symmetry": "Au", "relative_intensity": 91, "raman_active": false, "kinetic_energy": "O 74%, Si 26%", "motion": "stretches Si–O antisymmetrically"}, {"frequency_cm-1": 1002, "symmetry": "Ag", "relative_intensity": null, "raman_active": true, "kinetic_energy": "O 56%, Si 44%", "motion": "stretches Si–O antisymmetrically"}, {"frequency_cm-1": 1014, "symmetry": "Ag", "relative_intensity": null, "raman_active": true, "kinetic_energy": "O 73%, Si 27%", "motion": "stretches Si–O antisymmetrically"}, {"frequency_cm-1": 1024, "symmetry": "Au", "relative_intensity": 57, "raman_active": false, "kinetic_energy": "O 62%, Si 38%", "motion": "stretches Si–O antisymmetrically"}, {"frequency_cm-1": 1026, "symmetry": "Ag", "relative_intensity": null, "raman_active": true, "kinetic_energy": "O 85%, Si 15%", "motion": "stretches Si–O"}, {"frequency_cm-1": 1043, "symmetry": "Au", "relative_intensity": 24, "raman_active": false, "kinetic_energy": "O 78%, Si 22%", "motion": "stretches Si–O"}]}, "structure": {"cell": {"a": 6.763, "b": 6.901, "c": 9.281, "alpha": 72.31, "beta": 86.39, "gamma": 88.05}, "sites": [["Sr", "2i", 0.0977, 0.4057, 0.3179], ["Y", "2i", 0.3406, 0.237, 0.6903], ["Y", "2i", 0.3609, 0.7458, 0.9927], ["Si", "2i", 0.1651, 0.8583, 0.3319], ["Si", "2i", 0.1726, 0.2272, 0.0412], ["Si", "2i", 0.3791, 0.755, 0.6273], ["O", "2i", 0.0303, 0.2781, 0.618], ["O", "2i", 0.0329, 0.7088, 0.0371], ["O", "2i", 0.1153, 0.0855, 0.2195], ["O", "2i", 0.2397, 0.8859, 0.4883], ["O", "2i", 0.2698, 0.5445, 0.7169], ["O", "2i", 0.3184, 0.3994, 0.0656], ["O", "2i", 0.3226, 0.1029, 0.9546], ["O", "2i", 0.3308, 0.7427, 0.2506], ["O", "2i", 0.3862, 0.8945, 0.7404], ["O", "2i", 0.4116, 0.2929, 0.4482]], "relaxed_in": "r²SCAN", "starting_structure": "a measured one from the Crystallography Open Database"}, "ground_state": {"method": "r²SCAN", "program": "dft", "energy_above_hull_meV_per_atom": 0, "magnetic_order": "none"}, "notes_on_the_results": {"notes": ["The second strongest line, at 934 cm⁻¹, is 97% as strong as the strongest, so a small error could make them change places.", "The Born charges, as means over directions and each element's atoms, are 2.50 for Sr, 3.78 for Y, 3.24 for Si and −1.98 for O. A line's dipole needn't follow from the mean Born charges, since their principal values run from −3.03 to −1.20 for O."]}, "run_times": {"this_property": ["r²SCAN DFPT Γ-point phonons, permittivity and Born charges with their ground state (32 atoms, 24 k-points, further k-points of its own for the field's response): 86 s on 16 vCPUs (AMD EPYC)."]}}